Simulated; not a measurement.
{"series": "NH₃ splitting across the bonds of amorphous ZnSnO₃", "what_changes": "the bond", "about": "These values are gathered from the members' own records, and the series may have further members that aren't given here. A pair of members is compared in the methods that have both. The methods disagree on it if two put it in opposite orders, each by more than any stated margin, and it's otherwise too close to tell if one is within that margin. Signs are counted likewise. A percentage is null where the mean size is within the margin. Agreement between methods doesn't show that they're right.", "quantities": [{"quantity": "the lowest energy of reaction, in eV", "methods_and_checks": ["Plane-wave PAW DFT in VASP 6.6.1, at Γ, in periodic amorphous cells with no surface, which a learned potential quenched or annealed and DFT relaxed. The learned potential PET-MAD searched the bonds, and r²SCAN+rVV10 repeated a few. The other methods are single points at its structures. A molecule H–Y splits across a bond M–X, to give M–Y and X–H. It reacts, with no second one to help it, and energies have no zero-point term. A top is a path's highest saddle, and its barrier counts from the lowest minimum found before it, inside the film. A lowest value is among the few bonds that DFT repeated, and a typical one is a mean over about three near the potential's median. Energies over the free gas include the strain of making room in a cell of fixed volume, which a surface would spare, and which can outweigh the bonds' own energies in a dense film or for a large molecule. At a metal, Y usually ends among several cations, of which M is only one and needn't be the nearest, so a film's different bonds can give much the same products. In a silicate X may have no second Si, so that the reaction there cuts no bridge between two Si. These reactions missed our thin check against measurements: the lowest energies of reaction were about 1.1 eV (530%) too low, the measured ones lay between our lowest and typical ones, and one of three orders was wrong. In small molecules all four functionals put such tops about 0.2 eV (15%) under CCSD(T)'s, so their agreement doesn't bound the error. A typical value is also unsure by about 0.2 eV (11 to 27%), from the choice of bonds. In films with a metal, a harder search moved values by up to 0.4 eV (about half their size), and a large molecule's typical ones by far more."], "members": [{"member": "Sn–O", "r²SCAN+rVV10": -0.03, "r²SCAN": 0.32, "rev-vdW-DF2": 0.31, "PBE0-D3(BJ)": -0.02}, {"member": "Zn–O", "r²SCAN+rVV10": 0.09, "r²SCAN": 0.46, "rev-vdW-DF2": 0.38, "PBE0-D3(BJ)": 0.2}], "agreement": {"margin": 0.1, "all methods": {"on_each_member's_sign": {"agree": 0, "disagree": 0, "too_close_to_tell": 2}, "on_each_pair's_order": {"agree": 0, "disagree": 0, "too_close_to_tell": 1}}, "r²SCAN against r²SCAN+rVV10": {"on_each_member's_sign": {"agree": 0, "disagree": 0, "too_close_to_tell": 2}, "on_each_pair's_order": {"agree": 1, "disagree": 0}, "mean_difference": 0.36, "mean_absolute_difference_as_percent_of_the_mean_size": null, "mean_absolute_difference_in_changes_between_members_as_percent_of_their_mean_size": 16.7}, "rev-vdW-DF2 against r²SCAN+rVV10": {"on_each_member's_sign": {"agree": 0, "disagree": 0, "too_close_to_tell": 2}, "on_each_pair's_order": {"agree": 0, "disagree": 0, "too_close_to_tell": 1}, "mean_difference": 0.315, "mean_absolute_difference_as_percent_of_the_mean_size": null, "mean_absolute_difference_in_changes_between_members_as_percent_of_their_mean_size": 41.7}, "PBE0-D3(BJ) against r²SCAN+rVV10": {"on_each_member's_sign": {"agree": 0, "disagree": 0, "too_close_to_tell": 2}, "on_each_pair's_order": {"agree": 1, "disagree": 0}, "mean_difference": 0.06, "mean_absolute_difference_as_percent_of_the_mean_size": null, "mean_absolute_difference_in_changes_between_members_as_percent_of_their_mean_size": 83.3}}}, {"quantity": "a typical top over the free gas, in eV", "methods_and_checks": ["Plane-wave PAW DFT in VASP 6.6.1, at Γ, in periodic amorphous cells with no surface, which a learned potential quenched or annealed and DFT relaxed. The learned potential PET-MAD searched the bonds, and r²SCAN+rVV10 repeated a few. The other methods are single points at its structures. A molecule H–Y splits across a bond M–X, to give M–Y and X–H. It reacts, with no second one to help it, and energies have no zero-point term. A top is a path's highest saddle, and its barrier counts from the lowest minimum found before it, inside the film. A lowest value is among the few bonds that DFT repeated, and a typical one is a mean over about three near the potential's median. Energies over the free gas include the strain of making room in a cell of fixed volume, which a surface would spare, and which can outweigh the bonds' own energies in a dense film or for a large molecule. At a metal, Y usually ends among several cations, of which M is only one and needn't be the nearest, so a film's different bonds can give much the same products. In a silicate X may have no second Si, so that the reaction there cuts no bridge between two Si. These reactions missed our thin check against measurements: the lowest energies of reaction were about 1.1 eV (530%) too low, the measured ones lay between our lowest and typical ones, and one of three orders was wrong. In small molecules all four functionals put such tops about 0.2 eV (15%) under CCSD(T)'s, so their agreement doesn't bound the error. A typical value is also unsure by about 0.2 eV (11 to 27%), from the choice of bonds. In films with a metal, a harder search moved values by up to 0.4 eV (about half their size), and a large molecule's typical ones by far more."], "members": [{"member": "Sn–O", "note": "It's over 3 bonds. M and X stay bonded at 1 of them. A doubt at one of them: It isn't known whether the film goes back to what it was once the gas is taken away. The path's stretches weren't all joined by saddles' own descents, so it may have a further hump. A doubt at one of them: With the gas taken from the path's start, the film relaxes to a form 1.60 eV over its first, so energies over the bare film may be too high by as much, and the barrier off by as much. The path's stretches weren't all joined by saddles' own descents, so it may have a further hump. A doubt at one of them: With the gas taken from the path's start, the film relaxes to a form 0.19 eV over its first, so energies over the bare film may be too high by as much, and the barrier off by as much.", "r²SCAN+rVV10": 2.31, "r²SCAN": 2.66, "rev-vdW-DF2": 2.56, "PBE0-D3(BJ)": 2.34}, {"member": "Zn–O", "note": "It's over 3 bonds. A doubt at one of them: With the gas taken from the path's start, the film relaxes to a form 0.21 eV over its first, so energies over the bare film may be too high by as much, and the barrier off by as much. A doubt at one of them: It isn't known whether the film goes back to what it was once the gas is taken away.", "r²SCAN+rVV10": 1.68, "r²SCAN": 2.03, "rev-vdW-DF2": 1.97, "PBE0-D3(BJ)": 1.7}], "agreement": {"margin": 0.1, "all methods": {"on_each_member's_sign": {"agree": 2, "disagree": 0}, "on_each_pair's_order": {"agree": 1, "disagree": 0}}, "r²SCAN against r²SCAN+rVV10": {"on_each_member's_sign": {"agree": 2, "disagree": 0}, "on_each_pair's_order": {"agree": 1, "disagree": 0}, "mean_difference": 0.35, "mean_absolute_difference_as_percent_of_the_mean_size": 17.5, "mean_absolute_difference_in_changes_between_members_as_percent_of_their_mean_size": 0.0}, "rev-vdW-DF2 against r²SCAN+rVV10": {"on_each_member's_sign": {"agree": 2, "disagree": 0}, "on_each_pair's_order": {"agree": 1, "disagree": 0}, "mean_difference": 0.27, "mean_absolute_difference_as_percent_of_the_mean_size": 13.5, "mean_absolute_difference_in_changes_between_members_as_percent_of_their_mean_size": 6.3}, "PBE0-D3(BJ) against r²SCAN+rVV10": {"on_each_member's_sign": {"agree": 2, "disagree": 0}, "on_each_pair's_order": {"agree": 1, "disagree": 0}, "mean_difference": 0.025, "mean_absolute_difference_as_percent_of_the_mean_size": 1.3, "mean_absolute_difference_in_changes_between_members_as_percent_of_their_mean_size": 1.6}}}, {"quantity": "a typical energy of reaction, in eV", "methods_and_checks": ["Plane-wave PAW DFT in VASP 6.6.1, at Γ, in periodic amorphous cells with no surface, which a learned potential quenched or annealed and DFT relaxed. The learned potential PET-MAD searched the bonds, and r²SCAN+rVV10 repeated a few. The other methods are single points at its structures. A molecule H–Y splits across a bond M–X, to give M–Y and X–H. It reacts, with no second one to help it, and energies have no zero-point term. A top is a path's highest saddle, and its barrier counts from the lowest minimum found before it, inside the film. A lowest value is among the few bonds that DFT repeated, and a typical one is a mean over about three near the potential's median. Energies over the free gas include the strain of making room in a cell of fixed volume, which a surface would spare, and which can outweigh the bonds' own energies in a dense film or for a large molecule. At a metal, Y usually ends among several cations, of which M is only one and needn't be the nearest, so a film's different bonds can give much the same products. In a silicate X may have no second Si, so that the reaction there cuts no bridge between two Si. These reactions missed our thin check against measurements: the lowest energies of reaction were about 1.1 eV (530%) too low, the measured ones lay between our lowest and typical ones, and one of three orders was wrong. In small molecules all four functionals put such tops about 0.2 eV (15%) under CCSD(T)'s, so their agreement doesn't bound the error. A typical value is also unsure by about 0.2 eV (11 to 27%), from the choice of bonds. In films with a metal, a harder search moved values by up to 0.4 eV (about half their size), and a large molecule's typical ones by far more."], "members": [{"member": "Sn–O", "note": "It's over 3 bonds. M and X stay bonded at 1 of them. A doubt at one of them: It isn't known whether the film goes back to what it was once the gas is taken away. A doubt at one of them: With the gas taken from the path's start, the film relaxes to a form 1.60 eV over its first, so energies over the bare film may be too high by as much, and the barrier off by as much. A doubt at one of them: With the gas taken from the path's start, the film relaxes to a form 0.19 eV over its first, so energies over the bare film may be too high by as much, and the barrier off by as much.", "r²SCAN+rVV10": 1.46, "r²SCAN": 1.82, "rev-vdW-DF2": 1.68, "PBE0-D3(BJ)": 1.53}, {"member": "Zn–O", "note": "It's over 3 bonds. A doubt at one of them: With the gas taken from the path's start, the film relaxes to a form 0.21 eV over its first, so energies over the bare film may be too high by as much, and the barrier off by as much. A doubt at one of them: It isn't known whether the film goes back to what it was once the gas is taken away.", "r²SCAN+rVV10": 1.08, "r²SCAN": 1.42, "rev-vdW-DF2": 1.43, "PBE0-D3(BJ)": 1.03}], "agreement": {"margin": 0.1, "all methods": {"on_each_member's_sign": {"agree": 2, "disagree": 0}, "on_each_pair's_order": {"agree": 1, "disagree": 0}}, "r²SCAN against r²SCAN+rVV10": {"on_each_member's_sign": {"agree": 2, "disagree": 0}, "on_each_pair's_order": {"agree": 1, "disagree": 0}, "mean_difference": 0.35, "mean_absolute_difference_as_percent_of_the_mean_size": 27.6, "mean_absolute_difference_in_changes_between_members_as_percent_of_their_mean_size": 5.3}, "rev-vdW-DF2 against r²SCAN+rVV10": {"on_each_member's_sign": {"agree": 2, "disagree": 0}, "on_each_pair's_order": {"agree": 1, "disagree": 0}, "mean_difference": 0.285, "mean_absolute_difference_as_percent_of_the_mean_size": 22.4, "mean_absolute_difference_in_changes_between_members_as_percent_of_their_mean_size": 34.2}, "PBE0-D3(BJ) against r²SCAN+rVV10": {"on_each_member's_sign": {"agree": 2, "disagree": 0}, "on_each_pair's_order": {"agree": 1, "disagree": 0}, "mean_difference": 0.01, "mean_absolute_difference_as_percent_of_the_mean_size": 4.7, "mean_absolute_difference_in_changes_between_members_as_percent_of_their_mean_size": 31.6}}}]}